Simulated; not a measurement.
{"formula": "MgNiSn", "space_group": "P4/nmm", "property": "Mössbauer parameters", "of": {"nucleus": "119Sn"}, "method": {"name": "r²SCAN", "program": "dft", "known_error": "In our tests its isomer shifts missed 27 measured ones by 0.12 mm/s on average, and its splittings were typically a quarter off, and too large for tin(II)."}, "notes": ["The parameters are for atoms at rest. Velocities are for the γ ray of 23.87 keV. The splitting has the sign of eQVzz, for the excited level's tabulated quadrupole moment Q of −132 mb (Stone, IAEA, INDC(NDS)-0833, 2021).", "The isomer shift is against CaSnO₃ or SnO₂, from the density at the nucleus by a straight line that is fitted to the measured shifts of 27 sites. How well it ranks similar crystals hasn't been tested.", "Spin–orbit coupling is left out, which can move the gradients at and beside Sn. In our tests it moved some heavy elements' by next to nothing, and Bi's in Bi₂Se₃ by over half."], "caution": "The crystal's structure or ground state is in some doubt; see the notes after the results.", "values": {"sites": {"Sn": {"isomer_shift_mm_per_s": 1.8, "quadrupole_splitting_mm_per_s": 0.22, "Vzz_1e21_V_per_m2": -2.66, "asymmetry": 0, "Vzz_axis": "along c"}}}, "structure": {"origin_choice": 2, "cell": {"a": 4.229, "c": 6.188}, "sites": [["Mg", "2c", 0.25, 0.25, 0.2794], ["Ni", "2a", 0.75, 0.25, 0], ["Sn", "2c", 0.25, 0.25, 0.7564]], "relaxed_in": "r²SCAN", "starting_structure": "a calculated one from the Alexandria database"}, "ground_state": {"method": "r²SCAN", "program": "dft", "energy_above_hull_meV_per_atom": 49, "magnetic_order": "none"}, "notes_on_the_results": {"notes": ["By Löwdin's projections, Sn's valence shell holds 1.65 s and 3.60 p electrons, of which the p orbital along the axis of Vzz holds 1.24 electrons, and the two across it 1.18 each on average. These counts move charge from anions to cations, so they compare only between sites with like neighbours, and to about 0.03 electron. In our tests an imbalance of under 0.2 electron followed the gradient poorly. In a few test crystals an s electron was worth about +3.6 mm/s of shift, and a p electron −0.4.", "The remaining notes are on the crystal's structure and ground state.", "The crystal lies 49 meV per atom above another structure of this formula, one from Alexandria in space group Pnma."]}, "run_times": {"this_property": ["r²SCAN single point with electric field gradients (6 atoms, 3,528 k-points): 19 s on 16 vCPUs (Intel Xeon).", "r²SCAN single point with electric field gradients (6 atoms, 1,694 k-points): 24 s on 4 vCPUs (Intel Xeon).", "r²SCAN single point (6 atoms, 810 k-points): 26 s on 4 vCPUs (Intel Xeon).", "Together these used 8.4 vCPU-minutes."]}}